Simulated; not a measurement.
{"formula": "Np", "space_group": "Pnma", "property": "magnetic ground state among collinear orders", "method": {"name": "r²SCAN", "program": "dft", "known_error": "On compounds of Ce, Yb and the actinides in our tests, it told rightly whether a magnet has a net moment or is an antiferromagnet in 29 of 41, and gave moments to 30 of 43 that have no magnetic order."}, "notes": ["The values leave out spin–orbit coupling.", "DFT can miss strong correlation in the 5f bands of neptunium, so the real states at the Fermi level may be quite different."], "caution": "Some of these results are doubtful; see the notes after them.", "values": {"magnetic_order": "none", "kind_of_order_is_decided_in_this_method": true, "net_moment_μB_per_formula_unit": 0.0}, "structure": {"cell": {"a": 6.581, "b": 4.632, "c": 4.769}, "sites": [["Np", "4c", 0.0491, 0.25, 0.2234], ["Np", "4c", 0.319, 0.25, 0.8704]], "relaxed_in": "r²SCAN", "starting_structure": "a measured one from the Crystallography Open Database"}, "measured": ["Measurements find no magnetic order (quoted by Vallejo et al., arXiv:2204.10444, 2022)."], "ground_state": {"method": "r²SCAN", "program": "dft", "energy_above_hull_meV_per_atom": 0}, "notes_on_the_results": {"notes": ["Its volume ends 5% smaller than in the measured structure from which it began, which is beyond the usual error.", "No lower state came from starting with parallel spins."]}}